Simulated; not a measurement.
{"formula": "C6H6BNO4", "space_group": "P2_1/c", "property": "electric field gradients and quadrupole couplings", "method": {"name": "r²SCAN+rVV10", "program": "dft", "known_error": "In our tests on 74 crystals, 83 quadrupole couplings of various elements lay typically 10% from the measured ones, and within 25% four times in five, though small ones can be far off."}, "notes": ["The gradients are for atoms at rest. Vzz is the tensor's principal value of largest size. A coupling is the size of eQVzz/h, for the isotope's tabulated quadrupole moment Q (Stone, IAEA, INDC(NDS)-0833, 2021). A site's number counts its element's sites in the structure's order.", "Our tests had no ²H, and no ¹⁴N in a molecule. Where water or a CH₃, NH₃ or NH₄ group turns, a measured coupling is an average, and can be far smaller.", "The remaining notes are on the crystal's structure and ground state.", "In a crystal of molecules, the gap in r²SCAN+rVV10 was typically 35 to 45% narrower than by G₀W₀ in our tests."], "caution": "Some of these results are doubtful; see the notes after them.", "values": {"sites": {"C1": {"Vzz_1e21_V_per_m2": -3.14, "asymmetry": 0.81}, "C2": {"Vzz_1e21_V_per_m2": 3.6, "asymmetry": 0.26}, "C3": {"Vzz_1e21_V_per_m2": 3.57, "asymmetry": 0.29}, "C4": {"Vzz_1e21_V_per_m2": 3.27, "asymmetry": 0.1}, "C5": {"Vzz_1e21_V_per_m2": 3.57, "asymmetry": 0.51}, "C6": {"Vzz_1e21_V_per_m2": 4.04, "asymmetry": 0.0}, "H1": {"Vzz_1e21_V_per_m2": 2.87, "asymmetry": 0.04, "isotope": "2H", "quadrupole_coupling_size_MHz": 0.198, "highest_NQR_line_MHz": 0.151}, "H2": {"Vzz_1e21_V_per_m2": 2.81, "asymmetry": 0.06, "isotope": "2H", "quadrupole_coupling_size_MHz": 0.194, "highest_NQR_line_MHz": 0.149}, "H3": {"Vzz_1e21_V_per_m2": 3.65, "asymmetry": 0.07, "isotope": "2H", "quadrupole_coupling_size_MHz": 0.252, "highest_NQR_line_MHz": 0.194}, "H4": {"Vzz_1e21_V_per_m2": 2.83, "asymmetry": 0.04, "isotope": "2H", "quadrupole_coupling_size_MHz": 0.195, "highest_NQR_line_MHz": 0.148}, "H5": {"Vzz_1e21_V_per_m2": 2.82, "asymmetry": 0.03, "isotope": "2H", "quadrupole_coupling_size_MHz": 0.195, "highest_NQR_line_MHz": 0.148}, "H6": {"Vzz_1e21_V_per_m2": 3.39, "asymmetry": 0.08, "isotope": "2H", "quadrupole_coupling_size_MHz": 0.234, "highest_NQR_line_MHz": 0.18}, "B": {"Vzz_1e21_V_per_m2": 3.0, "asymmetry": 0.36, "Vzz_axis": "at 90° to its shortest bond (to O)", "isotope": "11B", "quadrupole_coupling_size_MHz": 2.95, "highest_NQR_line_MHz": 1.51}, "O1": {"Vzz_1e21_V_per_m2": -20.7, "asymmetry": 0.84, "isotope": "17O", "quadrupole_coupling_size_MHz": 12.8, "highest_NQR_line_MHz": 3.47}, "O2": {"Vzz_1e21_V_per_m2": -22.1, "asymmetry": 0.65, "isotope": "17O", "quadrupole_coupling_size_MHz": 13.7, "highest_NQR_line_MHz": 3.83}, "O3": {"Vzz_1e21_V_per_m2": 10.6, "asymmetry": 0.39, "isotope": "17O", "quadrupole_coupling_size_MHz": 6.58, "highest_NQR_line_MHz": 1.92}, "O4": {"Vzz_1e21_V_per_m2": 10.3, "asymmetry": 0.09, "isotope": "17O", "quadrupole_coupling_size_MHz": 6.38, "highest_NQR_line_MHz": 1.91}, "N": {"Vzz_1e21_V_per_m2": -2.81, "asymmetry": 0.15, "isotope": "14N", "quadrupole_coupling_size_MHz": 1.39, "highest_NQR_line_MHz": 1.09}}}, "structure": {"cell": {"a": 8.013, "b": 7.522, "c": 11.745, "beta": 102.15}, "sites": [["C", "4e", 0.1063, 0.1607, 0.4364], ["C", "4e", 0.1447, 0.2371, 0.037], ["C", "4e", 0.1856, 0.5006, 0.9253], ["C", "4e", 0.268, 0.2002, 0.6292], ["C", "4e", 0.3059, 0.567, 0.0189], ["C", "4e", 0.3463, 0.037, 0.6202], ["H", "4e", 0.0804, 0.1124, 0.0431], ["H", "4e", 0.1504, 0.5722, 0.8439], ["H", "4e", 0.2429, 0.6613, 0.3622], ["H", "4e", 0.3025, 0.223, 0.2087], ["H", "4e", 0.441, 0.5116, 0.1937], ["H", "4e", 0.4326, 0.0803, 0.9066], ["B", "4e", 0.3916, 0.7457, 0.5138], ["O", "4e", 0.0481, 0.6382, 0.2521], ["O", "4e", 0.1176, 0.6541, 0.6437], ["O", "4e", 0.3415, 0.6296, 0.4227], ["O", "4e", 0.4807, 0.1977, 0.8967], ["N", "4e", 0.0276, 0.7203, 0.1588]], "relaxed_in": "r²SCAN+rVV10", "starting_structure": "a measured one from the Crystallography Open Database"}, "ground_state": {"method": "r²SCAN+rVV10", "program": "dft", "energy_above_hull_meV_per_atom": 405, "magnetic_order": "none"}, "notes_on_the_results": {"notes": ["By Löwdin's projections, B's p orbital along the axis of Vzz holds 0.49 electrons, and the two across it 0.65 each on average. These counts move charge from anions to cations, so they compare only between sites with like neighbours, and to about 0.03 electron. In our tests an imbalance of under 0.2 electron followed the gradient poorly.", "Where the asymmetry is near 1, Vzz's sign and axis say little.", "The remaining notes are on the crystal's structure and ground state.", "Its volume ends 6% smaller than in the measured structure from which it began. The calculation leaves out thermal and zero-point expansion."]}, "run_times": {"this_property": ["r²SCAN+rVV10 single point with electric field gradients (72 atoms, 60 k-points): 29 s on 16 vCPUs (Intel Xeon).", "r²SCAN+rVV10 single point (72 atoms, 60 k-points): 21 s on 16 vCPUs (AMD EPYC).", "Together these used 13 vCPU-minutes."]}}